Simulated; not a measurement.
{"formula": "NaLa(SO4)2·H2O", "space_group": "P3_121", "property": "band gap under pressure", "method": {"name": "r²SCAN, from cells of slightly less and more volume with the shape and atoms relaxed, at 0 K", "program": "dft", "known_error": "In our tests of r²SCAN on nine mostly stiff crystals without moments, the gap's dE/d ln V was on average 1.0 eV from the measured one and its dE/dP 7 meV per GPa, though a soft crystal's error per GPa can be many times that."}, "notes": ["The remaining notes are on the crystal's structure and ground state.", "The gap in r²SCAN is typically 20 to 30% too narrow, by our tests."], "caution": "Some of these results are doubtful; see the notes after them.", "structure": {"cell": {"a": 7.075, "c": 12.956}, "sites": [["Na", "3a", 0.4759, 0, "1/3"], ["La", "3b", 0.435, 0, "5/6"], ["H", "6c", 0.06, 0.9534, 0.5311], ["S", "6c", 0.0119, 0.4551, 0.413], ["O", "3b", 0.0762, 0, "5/6"], ["O", "6c", 0.1171, 0.6191, 0.8459], ["O", "6c", 0.1322, 0.3953, 0.9854], ["O", "6c", 0.1345, 0.64, 0.3412], ["O", "6c", 0.1607, 0.4068, 0.473]], "relaxed_in": "r²SCAN", "starting_structure": "a measured one from the Crystallography Open Database"}, "values": {"gap_slope_with_pressure_meV_per_GPa": 107, "gap_slope_with_log_volume_eV": -5.72, "least_direct_gap_slope_with_log_volume_eV": -5.84, "hydrostatic_bulk_modulus_GPa": 53.6}, "ground_state": {"method": "r²SCAN", "program": "dft", "energy_above_hull_meV_per_atom": 0, "band_gap_eV": 5.59, "magnetic_order": "none"}, "notes_on_the_results": {"notes": ["With 2% less and more volume (steps of 0.02 in ln V), and the shape and atoms relaxed, the pressure changes by +1.13 and −1.01 GPa, which is a bulk modulus of 53.6 GPa. Each 1% of volume changes a by 0.32% and c by 0.35%.", "The r²SCAN gap changes by +114 meV when squeezed and by −115 meV when stretched, so dE/d ln V is −5.72 eV and dE/dP is 106.8 meV per GPa.", "The least direct gap changes by +118 meV when squeezed and by −115 meV when stretched, so its dE/d ln V is −5.84 eV and its dE/dP is 109.0 meV per GPa.", "Its elastic constants didn't settle whether the structure is mechanically stable, and these results are for it with its symmetry kept.", "The remaining notes are on the crystal's structure and ground state.", "Learned potentials relaxed some other structures of this formula and put them higher, and DFT didn't calculate them, so one may still be lower."]}, "run_times": {"this_property": ["r²SCAN relaxation in a fixed cell, 5 runs (45 atoms, 81 k-points): from 27 s (2 steps) to 68 s (8 steps) on 16 vCPUs, summing to 4.0 min.", "r²SCAN single point with band energies, 3 runs (45 atoms, 36 k-points): from 23 s (bands at 29 k-points) to 42 s (bands at 28 k-points) on 16 vCPUs, summing to 89 s.", "Together these used 88 vCPU-minutes."]}}